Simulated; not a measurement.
{"material": "Pd(001) on LiNbO₃(11−20) (lithium niobate structure)", "family": "metal films on oxides and halides", "design": {"metal": "Pd(001)", "substrate": "LiNbO3(11-20)"}, "interface": "Pd(001) on LiNbO₃(11−20) (lithium niobate structure)", "metal_structure": "fcc", "model": "A clean film on a clean face, at 0 K. It is strained to a common cell with at least six of its atoms to a layer, and never to a smaller one or a multiple of that, even where the two lattices match, so it usually meets the face at many different sites. The work of adhesion is the work to part them, or twice the metal's surface energy if that is less. The contact angle follows from it by the Young–Dupré equation.", "method": "r²SCAN+rVV10 with PAW at 450 eV, in the DFT code. The learned potential PET-MAD searched for the face's reconstruction and the film's placing, and DFT relaxed the lowest that it found, with the ceramic's lower half held and the film's outer layers rigid. There is no dipole correction. Each material's crystal and surface energy, and an insulator's band edges, were calculated once beforehand, and aren't among this design's timed runs.", "check_against_measurements": {"summary": "The work of adhesion was compared with published wetting, mostly read at second hand (Harding 1970, Ogino 1973, Li 1992, Gladkikh 2015, and others). Nearly all is of liquid drops, whose works were divided by 0.78, the median ratio of the liquids' measured tensions to the calculated surface energies. On 46 pairs, changes were 0.73 J/m² off, against 0.84 for predicting none, but changes of substrate alone were no better than predicting none, and Fe, Co and Ni on silica came out about 1 J/m² too low. So the least change is supported only for a change of metal. A single contact angle, fitted to all pairs, does better, at 0.60. Pairs that reacted in the laboratory were left out, though some are allowed here, such as Ti on MgO. The angle was not scored, and the height and the barrier are unchecked. Three pairs that were found later, on Y₂O₃ and BaTiO₃, were missed by 0.4 to 0.6 J/m², and leave those figures nearly as they are. Only 16 of the listed crystals were compared, so the rest are unchecked, as are films of Sb, Bi and compounds.", "properties": {"work of adhesion": {"bar": "missed, with an error in a change of 0.73 J/m² where at most 0.45 was allowed, and 73% of signs right where 80% were needed", "least_change_taken_as_resolved": "0.8 J/m²"}}, "failed": {"a work of adhesion's change between two substrates": "an error in a change of 0.68 J/m², against a bar of 0.45 and 0.60 for predicting no change"}}, "warnings": ["There is no Hubbard U, and no spin unless the metal is a magnet, so electrons that pass to the oxide's cations are poorly described."], "work_of_adhesion_J_per_m2": 1.09, "work_to_part_J_per_m2": 1.09, "work_to_part_before_sides_relax_J_per_m2": 1.33, "work_to_part_by_PET_MAD_J_per_m2": 0.69, "given_back_as_sides_relax_J_per_m2": {"film": 0.03, "ceramic": 0.21}, "contact_angle_degrees": 119, "metal_surface_energy_J_per_m2": 2.1, "ceramic_surface_energy_mean_of_both_faces_J_per_m2": 1.41, "first_layer_above_highest_ceramic_atom_angstrom": 1.9, "first_layer_to_nearest_ceramic_atom": {"Pd–O": {"least_angstrom": 2.07, "mean_angstrom": 2.55, "film_atoms": 11, "film_atoms_near_the_least": 6, "near_means_within_angstrom": 0.35}, "Pd–Li": {"least_angstrom": 2.86, "mean_angstrom": 3.19, "film_atoms": 11, "film_atoms_near_the_least": 6, "near_means_within_angstrom": 0.35}, "Pd–Nb": {"least_angstrom": 2.93, "mean_angstrom": 3.3, "film_atoms": 11, "film_atoms_near_the_least": 6, "near_means_within_angstrom": 0.35}}, "in_the_top_angstrom_of_a_cell_of_the_bare_face": "3 O, 2 Li and 2 Nb", "area_angstrom2": 81.8, "film_principal_strains": [0.0222, -0.0397], "angle_as_laid_between_film_shortest_in_plane_bond_and_face_shortest_repeat_degrees": 14.9, "k_mesh": [3, 3, 1], "electron_barrier_with_HSE06_edges_eV": 1.41, "ceramic_HSE06_gap_on_its_mesh_eV": 5.07, "barrier_range_over_the_middle_atoms_eV": 0.53, "barrier_definition": "The bulk's HSE06 conduction edge, lined up on the electrostatic potential at the slab's middle atoms, less the slab's r²SCAN+rVV10 Fermi level. The range is the span of those atoms' line-ups. That span is between single sites of a thin, relaxed slab, and isn't the mean's error. In 173 test designs the innermost atoms alone moved the mean by at most about 0.25 eV.", "bulk_HSE06_and_r2SCAN_edges_seconds_on_16_CPUs": 8, "crystals": ["LiNbO₃ is indexed in R3c, with a = 5.114 Å, c = 13.845 Å, as DFT relaxed it. It started from the Crystallography Open Database's entry 2101175, which PET-MAD relaxed first."], "structure_relaxed_by_PET_MAD": {"cell_angstrom": [[-6.98, 5.455, 0.0], [-8.01, -5.455, 0.0], [0.0, 0.0, 28.372]], "elements": ["O", "O", "O", "O", "O", "O", "Li", "Li", "Li", "Li", "Nb", "Nb", "Nb", "Nb", "O", "O", "O", "O", "O", "O", "O", "O", "O", "O", "O", "O", "Li", "Li", "Li", "Li", "Nb", "Nb", "Nb", "Nb", "O", "O", "O", "O", "O", "O", "O", "O", "O", "O", "O", "O", "Li", "Li", "Li", "Li", "Nb", "Nb", "Nb", "Nb", "O", "O", "O", "O", "O", "O", "O", "O", "O", "O", "O", "O", "Li", "Li", "Li", "Li", "Nb", "Nb", "Nb", "Nb", "O", "O", "O", "O", "O", "O", "Pd", "Pd", "Pd", "Pd", "Pd", "Pd", "Pd", "Pd", "Pd", "Pd", "Pd", "Pd", "Pd", "Pd", "Pd", "Pd", "Pd", "Pd", "Pd", "Pd", "Pd", "Pd", "Pd", "Pd", "Pd", "Pd", "Pd", "Pd", "Pd", "Pd", "Pd", "Pd", "Pd", "Pd", "Pd", "Pd", "Pd", "Pd", "Pd", "Pd", "Pd", "Pd", "Pd", "Pd"], "positions_angstrom": [[-4.633, 1.416, 5.5], [-12.128, 1.416, 5.5], [-9.131, -0.36, 5.59], [-1.636, -0.36, 5.59], [-6.816, 3.083, 5.725], [-7.332, -2.372, 5.725], [-7.357, 0.466, 6.167], [-7.872, -4.988, 6.167], [-3.502, 0.106, 6.216], [-10.997, 0.106, 6.216], [-9.098, -1.906, 6.498], [-8.583, 3.549, 6.498], [-5.017, 2.871, 6.416], [-5.532, -2.584, 6.416], [-11.084, -1.994, 6.51], [-3.589, -1.994, 6.51], [-13.32, -0.501, 7.259], [-5.825, -0.501, 7.259], [-8.891, -3.874, 7.388], [-8.376, 1.581, 7.388], [-8.597, -1.205, 8.132], [-8.082, 4.25, 8.132], [-5.418, 2.232, 8.112], [-5.934, -3.222, 8.112], [-3.365, 0.577, 8.302], [-10.86, 0.577, 8.302], [-3.597, 2.664, 9.195], [-4.112, -2.791, 9.195], [-7.146, 2.773, 9.07], [-7.661, -2.682, 9.07], [-5.379, 0.254, 8.887], [-12.874, 0.254, 8.887], [-1.577, 0.672, 8.903], [-9.072, 0.672, 8.903], [-7.087, 0.601, 9.646], [-7.602, -4.854, 9.646], [-9.742, -3.182, 9.888], [-9.227, 2.273, 9.888], [-12.328, -1.161, 9.973], [-4.833, -1.161, 9.973], [-4.62, 1.56, 10.604], [-12.114, 1.566, 10.606], [-9.54, -0.451, 10.634], [-2.032, -0.453, 10.645], [-6.805, 3.368, 10.967], [-7.324, -2.084, 10.959], [-7.271, 0.077, 11.46], [-14.792, 0.068, 11.456], [-3.875, -0.046, 11.417], [-11.381, -0.056, 11.379], [-9.32, -2.058, 11.562], [-8.787, 3.397, 11.588], [-5.078, 2.988, 11.693], [-5.595, -2.448, 11.685], [-11.107, -2.178, 12.213], [-3.591, -2.191, 12.218], [-13.122, -0.449, 12.494], [-5.612, -0.476, 12.502], [-8.801, -3.943, 12.419], [-8.291, 1.486, 12.425], [-8.718, -1.196, 13.165], [-8.177, 4.288, 13.192], [-5.545, 2.21, 13.325], [-6.056, -3.197, 13.338], [-3.294, 0.758, 13.784], [-10.758, 0.773, 13.88], [-11.266, -2.688, 14.155], [-10.579, 2.788, 14.148], [-7.029, 3.2, 14.311], [-7.605, -2.176, 14.369], [-5.199, 0.176, 14.232], [-12.728, 0.266, 14.189], [-1.373, 0.739, 13.988], [-8.83, 0.658, 13.994], [-7.078, -0.041, 14.798], [-7.593, -5.202, 14.83], [-9.41, -3.152, 15.003], [-8.667, 2.232, 14.992], [-12.214, -1.31, 14.943], [-4.533, -1.312, 15.015], [-18.8, -1.894, 16.961], [-16.062, -2.878, 16.934], [-13.485, -3.883, 16.853], [-17.948, 0.62, 16.956], [-22.337, -3.35, 16.998], [-19.798, -4.346, 16.928], [-17.188, -5.299, 16.976], [-21.554, -0.821, 16.948], [-15.386, -0.329, 16.87], [-20.772, -6.817, 16.955], [-25.02, -2.343, 16.92], [-19.702, -0.114, 18.941], [-17.031, -1.103, 18.912], [-14.443, -2.1, 18.918], [-11.823, -3.094, 18.936], [-23.259, -1.594, 18.95], [-20.637, -2.581, 18.929], [-18.002, -3.563, 18.939], [-15.343, -4.567, 18.954], [-24.172, -4.077, 18.95], [-21.533, -5.087, 18.956], [-18.899, -6.083, 18.92], [-18.845, -1.846, 20.926], [-16.214, -2.838, 20.926], [-13.582, -3.83, 20.926], [-17.93, 0.633, 20.926], [-22.393, -3.334, 20.926], [-19.761, -4.326, 20.926], [-17.129, -5.317, 20.926], [-21.477, -0.855, 20.926], [-15.298, -0.359, 20.926], [-20.676, -6.805, 20.926], [-25.024, -2.342, 20.926], [-19.703, -0.111, 22.872], [-17.072, -1.102, 22.872], [-14.44, -2.094, 22.872], [-11.808, -3.086, 22.872], [-23.251, -1.598, 22.872], [-20.619, -2.59, 22.872], [-17.987, -3.582, 22.872], [-15.355, -4.574, 22.872], [-24.166, -4.078, 22.872], [-21.534, -5.07, 22.872], [-18.903, -6.061, 22.872]]}, "structure_relaxed_by_DFT": {"cell_angstrom": [[-6.98, 5.455, 0.0], [-8.01, -5.455, 0.0], [0.0, 0.0, 28.372]], "elements": ["O", "O", "O", "O", "O", "O", "Li", "Li", "Li", "Li", "Nb", "Nb", "Nb", "Nb", "O", "O", "O", "O", "O", "O", "O", "O", "O", "O", "O", "O", "Li", "Li", "Li", "Li", "Nb", "Nb", "Nb", "Nb", "O", "O", "O", "O", "O", "O", "O", "O", "O", "O", "O", "O", "Li", "Li", "Li", "Li", "Nb", "Nb", "Nb", "Nb", "O", "O", "O", "O", "O", "O", "O", "O", "O", "O", "O", "O", "Li", "Li", "Li", "Li", "Nb", "Nb", "Nb", "Nb", "O", "O", "O", "O", "O", "O", "Pd", "Pd", "Pd", "Pd", "Pd", "Pd", "Pd", "Pd", "Pd", "Pd", "Pd", "Pd", "Pd", "Pd", "Pd", "Pd", "Pd", "Pd", "Pd", "Pd", "Pd", "Pd", "Pd", "Pd", "Pd", "Pd", "Pd", "Pd", "Pd", "Pd", "Pd", "Pd", "Pd", "Pd", "Pd", "Pd", "Pd", "Pd", "Pd", "Pd", "Pd", "Pd", "Pd", "Pd"], "positions_angstrom": [[-4.633, 1.416, 5.5], [-12.128, 1.416, 5.5], [-9.131, -0.36, 5.59], [-1.636, -0.36, 5.59], [-6.816, 3.083, 5.725], [-7.332, -2.372, 5.725], [-7.357, 0.466, 6.167], [-7.872, -4.988, 6.167], [-3.502, 0.106, 6.216], [-10.997, 0.106, 6.216], [-9.098, -1.906, 6.498], [-8.583, 3.549, 6.498], [-5.017, 2.871, 6.416], [-5.532, -2.584, 6.416], [-11.084, -1.994, 6.51], [-3.589, -1.994, 6.51], [-13.32, -0.501, 7.259], [-5.825, -0.501, 7.259], [-8.891, -3.874, 7.388], [-8.376, 1.581, 7.388], [-8.597, -1.205, 8.132], [-8.082, 4.25, 8.132], [-5.418, 2.232, 8.112], [-5.934, -3.222, 8.112], [-3.365, 0.577, 8.302], [-10.86, 0.577, 8.302], [-3.597, 2.664, 9.195], [-4.112, -2.791, 9.195], [-7.146, 2.773, 9.07], [-7.661, -2.682, 9.07], [-5.379, 0.254, 8.887], [-12.874, 0.254, 8.887], [-1.577, 0.672, 8.903], [-9.072, 0.672, 8.903], [-7.087, 0.601, 9.646], [-7.602, -4.854, 9.646], [-9.742, -3.182, 9.888], [-9.227, 2.273, 9.888], [-12.328, -1.161, 9.973], [-4.833, -1.161, 9.973], [-4.616, 1.563, 10.589], [-12.114, 1.573, 10.593], [-9.534, -0.456, 10.605], [-2.018, -0.459, 10.616], [-6.802, 3.358, 10.941], [-7.323, -2.086, 10.934], [-7.283, 0.09, 11.483], [-14.806, 0.08, 11.475], [-3.856, -0.023, 11.437], [-11.364, -0.03, 11.392], [-9.322, -2.065, 11.567], [-8.785, 3.387, 11.597], [-5.087, 2.997, 11.686], [-5.604, -2.43, 11.677], [-11.108, -2.172, 12.205], [-3.592, -2.178, 12.208], [-13.135, -0.449, 12.473], [-5.623, -0.47, 12.491], [-8.816, -3.932, 12.404], [-8.318, 1.5, 12.409], [-8.691, -1.174, 13.122], [-8.147, 4.309, 13.152], [-5.556, 2.2, 13.299], [-6.072, -3.201, 13.308], [-3.297, 0.747, 13.783], [-10.768, 0.765, 13.857], [-11.283, -2.696, 14.159], [-10.589, 2.783, 14.149], [-6.989, 3.255, 14.344], [-7.584, -2.15, 14.364], [-5.188, 0.187, 14.234], [-12.711, 0.275, 14.174], [-1.365, 0.761, 13.998], [-8.826, 0.677, 14.009], [-7.086, -0.029, 14.758], [-7.602, -5.189, 14.805], [-9.43, -3.086, 14.923], [-8.671, 2.296, 14.913], [-12.269, -1.327, 14.894], [-4.562, -1.33, 14.982], [-18.836, -1.872, 16.909], [-16.127, -2.862, 16.89], [-13.517, -3.863, 16.784], [-17.964, 0.636, 16.887], [-22.33, -3.336, 16.963], [-19.804, -4.332, 16.847], [-17.215, -5.294, 16.894], [-21.603, -0.794, 16.879], [-15.384, -0.324, 16.822], [-20.697, -6.836, 16.928], [-24.965, -2.357, 16.852], [-19.722, -0.106, 18.865], [-17.05, -1.103, 18.849], [-14.446, -2.098, 18.849], [-11.805, -3.091, 18.871], [-23.261, -1.589, 18.884], [-20.633, -2.57, 18.867], [-18.015, -3.563, 18.866], [-15.362, -4.562, 18.884], [-24.173, -4.077, 18.881], [-21.53, -5.084, 18.884], [-18.897, -6.081, 18.857], [-18.848, -1.844, 20.833], [-16.216, -2.836, 20.833], [-13.584, -3.827, 20.833], [-17.932, 0.635, 20.833], [-22.395, -3.332, 20.833], [-19.763, -4.323, 20.833], [-17.131, -5.315, 20.833], [-21.48, -0.852, 20.833], [-15.3, -0.356, 20.833], [-20.679, -6.803, 20.833], [-25.027, -2.34, 20.833], [-19.706, -0.108, 22.779], [-17.074, -1.1, 22.779], [-14.442, -2.092, 22.779], [-11.81, -3.084, 22.779], [-23.253, -1.596, 22.779], [-20.621, -2.588, 22.779], [-17.99, -3.58, 22.779], [-15.358, -4.571, 22.779], [-24.169, -4.075, 22.779], [-21.537, -5.067, 22.779], [-18.905, -6.059, 22.779]]}, "run_times": ["search of a film's placings with PET-MAD (124 atoms): 159 s on 16 vCPUs (AMD EPYC).", "r²SCAN+rVV10 relaxation of a slab, 5 runs (44 to 124 atoms): 54 to 365 s each on 16 vCPUs (AMD EPYC).", "r²SCAN+rVV10 levels of a slab (124 atoms): 72 s on 16 vCPUs (AMD EPYC)."]}